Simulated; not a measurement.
{"formula": "BaCd2As2", "space_group": "P-3m1", "property": "point defect", "of": {"defect": "C on As's site"}, "method": {"name": "r²SCAN+rVV10 supercell at one k-point, searched from several starting structures in PBEsol, corrected for its size, and set against HSE06's band edges", "program": "VASP 6.6.1, with our DFT code for the band edges and the permittivity, and pydefect 0.10.1 for the correction", "known_error": "Twenty-four acceptors' levels were 0.26 eV from measured ones on average, and mostly too deep; formation energies were 0.5 eV off for Schottky and Frenkel pairs, nearly all in halides, and a like calculation of neutral oxygen vacancies was 0.8 eV off."}, "notes": ["Charges from +1 to −1 were calculated, in a supercell of 50 atoms whose images lie 11.0 Å apart. There, at one mean-value k-point, away from Γ, VASP relaxed eight defect structures with PBEsol, and then, with r²SCAN+rVV10, the best at each charge that the defect held. A relaxation stops, often at its first step in the second functional, once it is predicted to gain under 4 meV more in the first or 8 meV in the second, and that gain is counted. One that runs out of steps may have up to 50 meV left. The size correction (after Kumagai and Oba) uses a static permittivity of 19 to 23 by axis.", "Only the nearest neighbours are listed, so longer bonds may be left out."], "caution": "The crystal's structure or ground state is in some doubt; see the notes after the results.", "structure": {"cell": {"a": 4.521, "c": 7.688}, "sites": [["Ba", "1a", 0, 0, 0], ["Cd", "2d", "1/3", "2/3", 0.3708], ["As", "2d", "1/3", "2/3", 0.7367]], "relaxed_in": "r²SCAN+rVV10", "starting_structure": "a calculated one from the Materials Project"}, "values": {"host_band_gap_eV": 0.98, "stable_charges": [0, -1], "transition_levels": [{"charges": "0/-1", "above_valence_band_eV": 0.01, "below_conduction_band_eV": 0.97, "kind": "shallow acceptor"}], "formation_energy_with_fermi_level_at_valence_band_top_eV": {"0": 3.83, "-1": 3.84}, "formation_energy_with_fermi_level_in_mid_gap_eV": 3.35, "growth_for_these_energies": {"favours_the_defect": "most", "chemical_potentials_from_elements_at_0_K_eV": {"C": 0.0, "As": -1.02}, "in_equilibrium_with": ["elemental C", "solid BaCd₁₁ from the Materials Project", "solid Ba₂CdAs₂ from the Materials Project"]}}, "ground_state": {"method": "r²SCAN+rVV10", "program": "our DFT code", "energy_above_hull_meV_per_atom": 0, "magnetic_order": "none"}, "notes_on_the_results": {"notes": ["Aligned by the mean electrostatic potential, HSE06's valence-band top lies 0.16 eV below r²SCAN+rVV10's, and its conduction-band bottom 0.15 eV above r²SCAN+rVV10's, whose gap is 0.68 eV with the supercell's settings. Unless it is said below, a deep level stays put while those edges move, so its depth changes by that edge's shift.", "The level (0/−1) is shallow: no deeper state of its hole was found by a search that began in PBEsol, and a hydrogen-like model with a calculated band mass of 0.39 free-electron masses binds it by roughly 0.013 eV.", "At a charge of −1, it has 4 Cd at 2.36 to 2.74 Å and 3 Ba at 3.13 Å, where As had 4 Cd at 2.74 to 2.81 Å and 3 Ba at 3.30 Å.", "The remaining notes are on the crystal's structure and ground state.", "Learned potentials relaxed some other structures of this formula and put them higher, and DFT didn't calculate them, so one may still be lower.", "At its size, the gap in r²SCAN+rVV10 is typically 20 to 40% too narrow, by our tests, and can be under half the real one."]}, "run_times": {"this_property": ["Our DFT code, r²SCAN single point, 2 runs (5 atoms): 4 s (75 k-points) and 6 s (320 k-points) on 4 vCPUs (AMD EPYC).", "Our DFT code, r²SCAN single point with band energies, 5 runs (5 atoms, 196 k-points): from 5 s (bands at 6 k-points) to 11 s (bands at 118 k-points) on 4 vCPUs (AMD EPYC), summing to 35 s.", "Our DFT code, HSE06 single point with band energies (5 atoms, 144 k-points, bands at 1 k-point): 22 s on 16 vCPUs (AMD EPYC).", "Our DFT code, r²SCAN single point with band energies (5 atoms, 196 k-points, bands at 4 k-points): 13 s on 4 vCPUs (Intel Xeon).", "Our DFT code, r²SCAN DFPT Γ-point phonons, permittivity and Born charges with their ground state (5 atoms, 320 k-points, 845-point k-mesh for the density and further k-points of its own for the field's response): 42 s on 16 vCPUs (AMD EPYC).", "pydefect, finite-size charge corrections, 7 runs: 2 to 3 s each on 4 vCPUs (AMD EPYC), summing to 17 s.", "Its runs, timed or not, include those on the perfect crystal, and any on an element, but not those behind its hull of competing phases."]}}